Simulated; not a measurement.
{"formula": "Np2SnF11", "space_group": "Ibam", "property": "Mössbauer parameters", "of": {"nucleus": "119Sn"}, "method": {"name": "r²SCAN", "program": "dft", "known_error": "In our tests its isomer shifts missed 27 measured ones by 0.12 mm/s on average, and its splittings were typically a quarter off, and too large for tin(II)."}, "notes": ["The parameters are for atoms at rest. Velocities are for the γ ray of 23.87 keV. They are calculated without the U, on the structure and in the magnetic order that r²SCAN+U gave. The splitting has the sign of eQVzz, for the excited level's tabulated quadrupole moment Q of −132 mb (Stone, IAEA, INDC(NDS)-0833, 2021).", "The hyperfine field rests on the calculated magnetic order, leaves out its orbital and dipolar parts, and isn't given as a value. At Sb in Pd₂MnSb it was 15% too large (Phys. Rev. C 13, OSTI 7362589).", "The isomer shift is against CaSnO₃ or SnO₂, from the density at the nucleus by a straight line that is fitted to the measured shifts of 27 sites. How well it ranks similar crystals hasn't been tested.", "Spin–orbit coupling is left out, which can move the gradients at and beside Np and Sn. In our tests it moved some heavy elements' by next to nothing, and Bi's in Bi₂Se₃ by over half.", "The gradients are those of the magnetic state, whose order, uneven filling of the orbitals or slight distortion can give a site a gradient or an asymmetry that the structure's symmetry forbids.", "The remaining notes are on the crystal's structure and ground state.", "The ground state's moments on neptunium are the spins alone, without the orbital moments that spin–orbit coupling brings. The real moments on neptunium, and their order, may be quite different, or they may vanish.", "r²SCAN+U can choose the wrong magnetic order, or give one to a crystal that really has none."], "caution": "The crystal's structure or ground state is in some doubt; see the notes after the results.", "values": {"sites": {"Sn": {"isomer_shift_mm_per_s": -0.45, "quadrupole_splitting_mm_per_s": -0.47, "Vzz_1e21_V_per_m2": 5.62, "asymmetry": 0.02, "Vzz_axis": "along c", "contact_hyperfine_field_T": null}}}, "structure": {"cell": {"a": 8.316, "b": 10.335, "c": 10.495}, "sites": [["Np", "8j", 0.1488, 0.3181, 0], ["Sn", "4a", 0, 0, 0.25], ["F", "4d", 0.5, 0, 0], ["F", "8j", 0.1264, 0.7095, 0], ["F", "16k", 0.0856, 0.1599, 0.1472], ["F", "16k", 0.1961, 0.0651, 0.3573]], "relaxed_in": "r²SCAN+U (U = 1 eV on Np)", "starting_structure": "a calculated one from the Alexandria database"}, "ground_state": {"method": "r²SCAN+U", "program": "dft", "energy_above_hull_meV_per_atom": 119, "magnetic_order": "ferromagnetic", "kind_of_order_is_decided_in_this_method": false}, "notes_on_the_results": {"notes": ["At Sn the calculation gives a contact hyperfine field of +25.3 T, counted as positive along the crystal's net spin moment.", "By Löwdin's projections, Sn's valence shell holds 0.73 s and 1.22 p electrons, of which the p orbital along the axis of Vzz holds 0.39 electrons, and the two across it 0.41 each on average. These counts move charge from anions to cations, so they compare only between sites with like neighbours, and to about 0.03 electron. In our tests an imbalance of under 0.2 electron followed the gradient poorly. In a few test crystals an s electron was worth about +3.6 mm/s of shift, and a p electron −0.4.", "The remaining notes are on the crystal's structure and ground state.", "The magnetic order is undecided, since a further order might lie lower by a rougher run, and the search that included it couldn't be completed.", "The electrons with a U may settle in several states, and this is the lowest that a search found in this cell.", "The ground state's Fermi level lies less than 0.1 eV above a gap of about 0.7 eV, with 2 electrons between them for every 28 atoms, and about 0.2 eV below a gap of about 1.3 eV, with 2 holes between them for every 28 atoms.", "The crystal comes out as a metal with its U, which suits insulators: a U favours moments, and an order of charges or orbitals that would open a gap can be missed."]}, "run_times": {"this_property": ["r²SCAN single point (28 atoms, 3×3×3 k-mesh, spin-polarised): 81 s on 4 vCPUs (AMD EPYC).", "r²SCAN single point, 2 runs (28 atoms, 192 k-points, spin-polarised): 6.0 to 6.5 min each on 16 vCPUs (Intel Xeon).", "r²SCAN single point with electric field gradients, 2 runs (28 atoms, spin-polarised): 66 s (5×5×5 k-mesh) and 7.3 min (256 k-points) on 16 vCPUs.", "Together these used 5.7 vCPU-hours."]}}